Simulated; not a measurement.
{"formula": "SrCo2B2", "space_group": "I4/mmm", "property": "relaxed structure and formation energy", "method": {"name": "r²SCAN", "program": "dft", "known_error": "On alloys and other crystals with few anions or none in our tests, it missed measured formation enthalpies by 0.05 eV per atom and volumes by 1.5% on average. Its competing phases and elements may have used one too. Put on one zero, their energies agreed within 0.13 meV per atom in nine of ten, but about one magnetic run in fifty ended in another state."}, "notes": ["A learned potential took the relaxation's first steps, and DFT finished it. No distortion of lower symmetry was looked for, except any that an order of spins or orbitals brings, so the crystal may be unstable against one.", "The hull is built from a list of measured and predicted phases of these elements, in the same method. Most of those were relaxed by a learned potential and then loosely by DFT, which in a few left the potential's cell as it was.", "In our tests the cohesive energies of 22 transition metals missed by 0.4 eV per atom on average, and a compound carries its elements' errors in proportion.", "The states at the Fermi level are averaged over about 0.1 eV.", "r²SCAN puts the magnetic metals Cr, Fe and Co too low in energy beside many of their compounds, so one that has been made can seem unstable, most of all where that element is among its competing phases. In our tests, the formation energies of CoSb, Co₂P, Zr₂Co, HfCo₂, FeGe, FeSi and Cr₃Si lay about 0.1 to 0.2 eV per atom above measured ones, but those of Pt's alloys with Cr or Fe (CrPt₃, FePt, FePt₃ and Fe₃Pt) lay about as far below."], "structure": {"cell": {"a": 3.603, "c": 10.498}, "sites": [["Sr", "2a", 0, 0, 0], ["Co", "4d", 0, 0.5, 0.25], ["B", "4e", 0, 0, 0.3213]], "relaxed_in": "r²SCAN", "before_relaxation": {"source": "a calculated one, made by putting other elements into a structure from the Materials Project or the Crystallography Open Database and relaxing it with the learned potential PET-OMat", "space_group": "I4/mmm", "cell": {"a": 3.62, "c": 10.54}, "sites": [["Sr", "2a", 0, 0, 0], ["Co", "4d", 0, 0.5, 0.25], ["B", "4e", 0, 0, 0.3216]]}}, "values": {"formation_energy_eV_per_atom": -0.286, "energy_above_hull_meV_per_atom": 0, "cohesive_energy_eV_per_atom": 5.01, "band_gap_eV": 0.0, "states_at_fermi_level_per_eV_per_atom": 0.22, "unenhanced_sommerfeld_coefficient_mJ_per_K2_per_mol_of_atoms": 0.52, "density_g_per_cm3": 5.53, "volume_Å3_per_atom": 13.63, "magnetic_order": "none", "dimensions_of_bonding": 3, "is_polar": false, "nearest_neighbours_Å": {"Co–B": 1.95, "Sr–B": 3.16}, "neighbours": {"Sr": "10 B (8 at 3.16 and 2 at 3.37 Å), 8 Co at 3.18 Å and 4 Sr at 3.60 Å", "Co": "4 B at 1.95 Å, 4 Co at 2.55 Å and 4 Sr at 3.18 Å", "B": "4 Co at 1.95 Å and 4 Sr at 3.16 Å"}, "lowest_mixture_of_other_formulas": [{"formula": "SrCoB", "space_group": "P4/nmm", "share_of_atoms": 0.48, "formation_energy_eV_per_atom": -0.227, "structure_is_from": "Alexandria"}, {"formula": "SrB6", "space_group": "Pm-3m", "share_of_atoms": 0.28, "formation_energy_eV_per_atom": -0.527, "structure_is_from": "the Materials Project"}, {"formula": "Co", "share_of_atoms": 0.24}], "energy_above_that_mixture_meV_per_atom": -29}, "notes_on_the_results": {"notes": ["The formation energy is relative to fcc Sr (ferromagnetic in r²SCAN, unlike the real metal; the moments lower it by about 8 meV per atom), ferromagnetic fcc Co (lower in r²SCAN than its usual form) and α-rhombohedral B.", "Learned potentials relaxed some other structures of this formula and put them higher, and DFT didn't calculate them. The nearest is in space group Fddd, and is estimated to lie about 95 meV per atom higher.", "The relaxed crystal is itself among the listed phases, one from Alexandria.", "No lower state came from starting with parallel or opposed spins.", "It has no gap, as the valence and conduction bands overlap, by at least 0.60 eV."]}, "run_times": {"relaxation_and_ground_state": ["The learned potential PET-OMat, first guess at the structure, which DFT may not use (5 atoms): 7 s on 4 vCPUs (Intel Xeon).", "r²SCAN single point, 10 runs: from 6 s (5 atoms, 512 k-points, light settings) to 18 s (10 atoms, 256 k-points, spin-polarised, light settings) on 4 vCPUs (AMD EPYC), summing to 1.8 min.", "r²SCAN relaxation (5 atoms, 576 k-points, 4 steps): 14 s on 4 vCPUs (AMD EPYC).", "r²SCAN single point with band energies, 2 runs (5 atoms, 800 k-points): 9 s (bands at 10 k-points) and 11 s (bands at 284 k-points) on 4 vCPUs (AMD EPYC).", "r²SCAN single point with band energies (5 atoms, 800 k-points, bands at 862 k-points): 13 s on 16 vCPUs (AMD EPYC).", "Together these used 13 vCPU-minutes."]}}